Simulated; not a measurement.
{"title": "Selective deposition: a molecule's loss from a full layer of Hacac [acetylacetone (enol)] on bare C54-TiSi₂(001), by H₂ [hydrogen]", "notation": "A star marks what is bound to the surface. Where an atom or a bond is called the face's, it may be the layer's.", "scope": "Only a few sorts of loss were searched, and “the by-product” is whatever leaves the layer. The co-reactant has to react within the layer. Any that splits elsewhere on the metal and diffuses in is left out. No other isomer of what leaves was searched.", "series": [{"series": "Selective deposition: a molecule's loss from a layer of Hacac [acetylacetone (enol)] on each surface, by H₂ [hydrogen]", "what_changes": "the surface"}, {"series": "Selective deposition: a molecule's loss from a layer of each inhibitor on bare C54-TiSi₂(001), by H₂ [hydrogen]", "what_changes": "the inhibitor"}, {"series": "Selective deposition: a molecule's loss from a layer of Hacac [acetylacetone (enol)] on bare C54-TiSi₂(001), by each co-reactant", "what_changes": "the co-reactant"}], "method": {"slab": "The slab was cut from the bulk crystal, with 4 atomic layers. The lowest 2 are held at the bulk's places. It carries a layer of C₅H₇O₂ and H from Hacac, held by O–Ti, O–Si and C–Si bonds (Hacac → C₅H₇O₂* + H*), with 4 in the cell, or 2.6 per nm². Learned potentials proposed that packing, and it's full by our own criterion. For each sort of loss up to three molecules were tried, from the half that the potential finds better held (or the nearest pairs, for a disulfide), and the easiest is given. A weaker one may go sooner, and the last ones later. For this record DFT relaxed all but the 48 held atoms of the slab's 156 (Ti₃₂Si₆₄C₂₀H₃₂O₈), in a periodic cell of 12.55 by 12.62 Å at 98° (1.57 nm²) that is 27.5 Å high.", "dft": "Plane-wave PAW DFT, with a cutoff of 540 eV (around which the plane waves fade out), a 2×2 mesh of k-points shifted from Γ by 0.5 and 0.5 of a step, Gaussian smearing of 0.2 eV and a dipole correction. Each gas is one molecule in a box, at the same cutoff. Structures were converged on r²SCAN+rVV10's own forces, to 0.03 eV/Å unless a doubt says otherwise, by our optimiser, in which a learned potential only chooses the next point. Each energy is then a single point with a search for lower electronic states, magnetic ones included. The values in optB88-vdW, rev-vdW-DF2 and RPBE are such single points on r²SCAN+rVV10's structures, and not those methods' own minima or saddles. RPBE has no dispersion term, so can put a state that dispersion binds, as it does a large adsorbed molecule, far too high.", "search_for_poses": "The bound state is the lowest unreacted one that the searches for reactions met, so only places near the reacting sites were tried.", "search_for_reactions": "The sorts of reaction were chosen by rule, from the molecule's groups and the face's sites. Each was searched with the potential PET-MAD (PET-MAD-S 1.6, learned from r²SCAN without spin), with D3(BJ) added, from many docked starts at a few sites of each kind, by climbing from half-made bonds and by driving them. DFT followed the likeliest paths of the likeliest sorts, going by their tops and by how firmly their products are held. A product is its own path's, where one was joined, and a lower one may lie at another site. No barrier was searched for between the gas, the bound state and a path's own start. A lower path, or another reaction altogether, may exist.", "warnings": "The optimiser's points go through the program's interface for dynamics, which can warn of a trajectory's energy whenever the search jumps to an unrelated structure. A real change of electronic state at a given structure shows against its single point, and is then listed as a doubt.", "states": "All of these are r²SCAN+rVV10's, unless a key names another method. An atom's number is its place in the cell, and a bonded neighbour is any atom within about 1.3 times the sum of the covalent radii, which at a saddle can be a mere contact. An imaginary wavenumber is from DFT's curvature along a direction that the optimiser's model gave, so its size is a lower limit. Where a molecule has no bound empty level, its LUMO is a state of its box. The dipole is the whole cell's, and is positive where its positive end is on top. Positions are those of the molecule and the atoms that hold it, with the vacuum along +z."}, "known_errors": ["This method's transition states missed our check against measurements: r²SCAN+rVV10 put 18 of 19, mostly of small molecules on silicon and metals, lower against the gas than experiments do, and was off by 0.38 eV on average (76% of their mean size, or 3.7 decades in a rate at 250 °C), and rev-vdW-DF2 by 0.30 eV (59%). A second check judged r²SCAN+rVV10's mean errors by pass marks that we fixed beforehand. Its measurements are mostly of small molecules, and its desorptions mostly of weakly bound ones, near 200 K. The 55 free-energy barriers to desorption from metals were 22% off, mostly too high, which passes, but is no better than guessing one value for all (rev-vdW-DF2 was 30% off, mostly too low, and misses). Without Au and Ag r²SCAN+rVV10's error is 32%, which would miss. The 31 on bare oxides and graphite were 18% off, which passes (rev-vdW-DF2 was 29% off, and misses). The 20 prefactors of desorption were 1.5 decades off, mostly too high, which only just passes, but is no better than guessing one value for all. The 16 free-energy barriers to a first reaction on metals were 26% off, mostly too low, which misses (rev-vdW-DF2 was 26% off, mostly too low, and misses). The 14 free-energy barriers to a layer's decomposition on metals were 51% off, mostly too high, which misses, and is no better than guessing one value for all (rev-vdW-DF2 was 50% off, and misses). The worst was four times too high, in a perfect layer that left its fragments no free site, and 3 more layers gave no value. The 10 chances that a precursor reacts at a collision were 4.2 decades off, too high in 8, which misses, and is no better than guessing one value for all (rev-vdW-DF2 was 4.0 decades off, too high in 8, and misses). About half of those references are our estimates from the dose that saturates a face, whereas the calculation is for its best site. The 12 chances that H₂ or CH₄ reacts at a collision with a metal were 1.6 decades off, too high in 12, which passes (rev-vdW-DF2 was 1.0 decades off, too high in 10, and passes). The 43 full layers' densities were 27% off, which misses. On metals the outcome was right for 42 of 43 molecules that react on heating, and 18 of 27 that leave whole, which misses. Another 5 of its slowest cases hadn't ended. No rate was checked for a precursor of Mo, Ru or Hf, on a native oxide, or for any precursor on a layer.", "Outside the rates, energies are electronic ones, extrapolated to no smearing, with no zero-point, thermal or entropy terms and no spin–orbit coupling. They hold for this slab and coverage, and the slab's size wasn't varied for this case.", "The layer is one small, perfect patch, and its neighbours' rearranging adds noise to every energy. A molecule beside a gap, a step or an earlier loss may go much sooner. One that has made further bonds to the face or to its neighbours, which this layer leaves out, may go much later.", "These are calculated steps on ideal slabs, and no forecast of whether or where a film grows, even where the methods agree. A rule that we built on such steps called 22 of 50 published cases of selective deposition rightly (44%), where always saying “no selectivity” gets 25.", "The TiSi₂(001) slab isn't in its lowest form. The values here count from the slab as it was prepared, unless they say otherwise. We didn't test whether a state has taken a lower form."], "binding": {"value": {"quantity": "adsorption energy, which is negative where it binds. With its sign turned it's the barrier to desorption, if none lies in the way of adsorption", "eV": {"r²SCAN+rVV10": -0.06, "optB88-vdW": -0.09, "rev-vdW-DF2": -0.07, "RPBE": 0.02}, "agreement": "The slab's 3 methods with dispersion agree on the sign, and span 0.03 eV, about a value near zero."}, "held_by": "no bond or hydrogen bond, going by distances", "shortest_distances_Å": {"its H to the face's C": 2.98}, "states": {"the surface alone": {"bonded_neighbours_Å": {"C98": "O99 1.28, C100 1.40, C97 1.50", "C100": "H107 1.08, C98 1.40, C101 1.41"}, "bader_charges_e": {"C98": 0.79, "C100": -0.04}, "work_function_eV": 2.82, "dipole_e_Å": 0.92}, "the free molecule": {"bonded_neighbours_Å": {"H157": "H158 0.74"}, "bader_charges_e": {"H157": 0.0}, "homo_lumo_gap_eV": {"r²SCAN+rVV10": 10.91}}, "the bound molecule": {"bonded_neighbours_Å": {"C98": "O99 1.28, C100 1.40, C97 1.50", "C100": "H107 1.08, C98 1.40, C101 1.41", "H157": "H158 0.74"}, "bader_charges_e": {"C98": 0.79, "C100": -0.05, "H157": 0.01, "sum over the atoms from the gas": 0.0}, "work_function_eV": 2.83, "dipole_e_Å": 0.91}}, "vibrations": {"method": "r²SCAN+rVV10, harmonic, with imaginary wavenumbers written as negative", "moving_atoms": "H2", "zero_point_energy_less_the_reactants_eV": 0.03, "wavenumbers_per_cm": [4389, 176, 135, 120, 84, 67]}, "positions_Å": "C97 3.57 0.18 16.18; C98 4.88 0.13 15.46; O99 4.85 -0.47 14.33; C100 6.01 0.73 16.03; C101 7.31 0.94 15.52; H107 5.86 1.11 17.03; H157 5.51 -2.16 17.26; H158 5.18 -2.57 17.79"}, "reactions": [{"sort": "the group's replacement by the co-reactant", "equation": "C₅H₇O₂* + H₂ → Hacac + H*", "outcome": "DFT joined no sound path from the reactants to the product. Nor did it find a saddle near the proposed top.", "doubts": ["Some of these results are doubtful; see the notes after them."], "values": [{"quantity": "barrier, from the bound molecule to the constrained top", "eV": {"r²SCAN+rVV10": 0.95, "optB88-vdW": 1.1, "rev-vdW-DF2": 1.01, "RPBE": 1.13}, "agreement": "The slab's 3 methods with dispersion span 0.15 eV, or 16% of r²SCAN+rVV10's value."}, {"quantity": "energy of the constrained top, from the reactants apart", "eV": {"r²SCAN+rVV10": 0.9, "optB88-vdW": 1.01, "rev-vdW-DF2": 0.94, "RPBE": 1.16}, "agreement": "The slab's 3 methods with dispersion agree on the sign, and span 0.11 eV, or 12% of r²SCAN+rVV10's value. RPBE, without dispersion, has the same sign as r²SCAN+rVV10."}, {"quantity": "reaction energy with the by-product in the gas, from the reactants apart", "eV": {"r²SCAN+rVV10": 2.46, "optB88-vdW": 2.72, "rev-vdW-DF2": 2.39, "RPBE": 0.98}, "agreement": "The slab's 3 methods with dispersion agree on the sign, and span 0.33 eV, or 13% of r²SCAN+rVV10's value. RPBE, without dispersion, has the same sign as r²SCAN+rVV10."}], "states": [{"state": "the constrained top", "lengths_Å": {"H158–O118": 1.19, "H157–H158": 1.05, "H157–Ti75": 1.87, "O114–Ti79": 1.94, "O118–Ti75": 3.32}, "bonded_neighbours_Å": {"Ti75": "H157 1.87, 8 Si at 2.56 to 2.77", "Ti79": "O114 1.94, 8 Si at 2.56 to 2.92", "O114": "C113 1.27, Ti79 1.94", "O118": "H158 1.19, C116 1.28", "H157": "Ti75 1.87", "H158": "O118 1.19"}, "bader_charges_e": {"Ti75": 1.33, "Ti79": 1.45, "O114": -1.26, "O118": -1.18, "H157": -0.49, "H158": 0.45}, "work_function_eV": 2.8, "dipole_e_Å": 0.93}, {"state": "the surface after the step", "is": "a minimum", "lengths_Å": {"H157–Ti74": 1.94}, "bonded_neighbours_Å": {"Ti74": "H157 1.94, H141 1.97, 8 Si at 2.53 to 2.91", "Ti78": "8 Si at 2.50 to 2.88", "H157": "Si82 1.67, Ti74 1.94"}, "bader_charges_e": {"Ti74": 1.32, "Ti78": 1.23, "H157": -0.69}, "work_function_eV": 3.02, "dipole_e_Å": 0.75, "other_bonds_since_the_reactants": "Ti74–H141 and Si82–H157 formed"}], "positions_Å": {"the constrained top": "Ti74 14.90 11.70 12.55; Ti75 9.44 5.49 12.42; Ti78 8.33 0.72 12.50; Ti79 13.89 7.08 12.55; C97 3.63 0.24 16.12; C98 4.96 0.14 15.45; O99 4.97 -0.44 14.32; C100 6.10 0.71 16.06; C101 7.39 0.91 15.55; C102 8.45 1.54 16.40; O103 7.76 0.62 14.36; H104 3.68 0.67 17.12; H105 3.16 -0.75 16.16; H106 2.98 0.87 15.50; H107 5.95 1.08 17.07; H108 8.14 1.67 17.44; H109 9.35 0.92 16.36; H110 8.72 2.50 15.97; C113 13.62 7.63 15.63; O114 13.72 7.08 14.48; C116 11.28 6.90 16.05; O118 11.29 6.00 15.13; H157 9.31 5.38 14.28; H158 10.22 5.68 14.70", "the surface after the step": "Ti74 14.84 11.68 12.42; Ti75 9.53 5.57 12.51; Ti79 13.81 7.03 12.53; Si82 17.50 11.18 12.41; C113 12.77 6.93 15.56; O114 13.07 6.81 14.33; C116 10.32 6.19 15.54; O118 10.19 5.80 14.34; H157 16.37 11.52 13.59"}, "notes_on_the_results": {"doubts": ["Its top is no saddle, but a structure on the way that stands in for one, so it's rough."]}}], "rates": {"about": "Rates are by transition-state theory, from each named method's energies on r²SCAN+rVV10's structures, with a value for each temperature. The spread is the range of the methods' logarithms. rev-vdW-DF2 and optB88-vdW are close kin, so their agreement shows little. Gases are ideal, with their translation, rigid rotation, symmetry number and spin. Calculated vibrations are r²SCAN+rVV10's harmonic ones, of the whole molecule and of the surface's light atoms that it engages. A small imaginary one counts as real, and any under 50 cm⁻¹ is raised to that. Estimated vibrations come from a rule of ours, which turns a gas's rigid motions into soft vibrations and is fitted to calculated ones, so their prefactors are only typical ones. On 919 calculated states, most of them outside that fit, it misses the free energy's thermal part by 12% on average (about 13-fold in a rate at 280 °C), and by far more with bulky ligands, so it's shifted to match a like calculated state where there is one. Every site is taken to cover 0.2 nm², to match the calculated one, to ignore its neighbours and to trap each molecule that strikes it while it's empty. Desorption follows from that by detailed balance. “At once” marks a constant over kT/h, about 10¹³ s⁻¹, where this theory fails and no spread is given. A reaction's rate is how fast an unreacted site is converted for good, if that were its only reaction. A layer's group that leaves as a molecule counts as lost only once it's in the gas. The rate includes the wait for a molecule, so it can't exceed the collisions, and methods that all reach that limit may still differ on the barrier. Tunnelling, other conformers and a weakly bound molecule's free gliding are left out, so the spread isn't the whole error. These are single steps on an ideal face, and not rates of growth. An estimate of a top's vibrations is raised by 0.07 eV at 500 K, which is the median excess of the calculated ones in like losses.", "celsius": [150, 250, 350, 450], "gas_pressure_Pa": 10, "log10_collisions_with_a_site_per_second": [5.3, 5.2, 5.2, 5.1], "the_whole_molecule": {"vibrations": "calculated", "entropy_of_adsorption_J_per_mol_K_at_250_C_and_1_bar": -55, "desorption": {"log10_prefactor_per_second_at_250_C": 11.9, "arrhenius_activation_energy_eV_at_250_C": {"optB88-vdW": 0.0}, "log10_rate_constant_per_second": {"r²SCAN+rVV10": [12.3, 12.2, 12.1, 12.1], "rev-vdW-DF2": [12.1, 12.1, 12.0, 12.0], "optB88-vdW": [11.8, 11.9, 11.9, 11.8], "spread": [0.5, 0.3, 0.2, 0.3]}}, "log10_share_of_sites_taken_if_it_did_not_react": {"r²SCAN+rVV10": [-7.0, -7.0, -7.0, -6.9], "rev-vdW-DF2": [-6.9, -6.9, -6.9, -6.9], "optB88-vdW": [-6.6, -6.7, -6.7, -6.7], "spread": [0.4, 0.3, 0.3, 0.2]}}, "reactions": [{"equation": "C₅H₇O₂* + H₂ → Hacac + H*", "note": "A constrained structure stands in for its transition state, so its rate is rough.", "vibrations": "calculated and estimated", "over_its_transition_state_from_the_bound_molecule": {"log10_prefactor_per_second_at_250_C": 10.1, "arrhenius_activation_energy_eV_at_250_C": {"r²SCAN+rVV10": 0.87, "rev-vdW-DF2": 0.93, "optB88-vdW": 1.02}, "log10_rate_constant_per_second": {"r²SCAN+rVV10": [-0.2, 1.7, 3.1, 4.1], "rev-vdW-DF2": [-0.9, 1.2, 2.7, 3.7], "optB88-vdW": [-2.0, 0.3, 1.9, 3.0], "spread": [1.8, 1.4, 1.2, 1.1]}}, "log10_chance_that_a_colliding_molecule_reacts_before_it_leaves": {"r²SCAN+rVV10": [-27.1, -21.4, -17.6, -14.8], "rev-vdW-DF2": [-26.2, -20.7, -17.0, -14.3], "optB88-vdW": [-30.1, -23.8, -19.6, -16.6], "spread": [3.9, 3.1, 2.6, 2.3]}, "log10_rate_per_site_per_second": {"r²SCAN+rVV10": [-21.8, -16.2, -12.4, -9.7], "rev-vdW-DF2": [-20.9, -15.4, -11.8, -9.2], "optB88-vdW": [-24.8, -18.6, -14.4, -11.5], "spread": [3.9, 3.2, 2.6, 2.3]}}]}, "notes_on_the_results": {"doubts": ["This four-layer slab takes a slight (2×1) distortion, which is calculated and not a measured one."]}, "run_times": ["r²SCAN+rVV10 relaxation, with the learned potential PET-MAD choosing the steps, 6 runs (143 to 158 atoms): 149 to 605 s each on 16 vCPUs (AMD EPYC, Intel Xeon).", "r²SCAN+rVV10 single point, with a search for lower electronic states, 7 runs (143 to 158 atoms): 961 to 3,242 s each on 16 vCPUs (AMD EPYC, Intel Xeon).", "r²SCAN+rVV10 relaxation of a molecule in the DFT code, with the learned potential PET-MAD choosing the steps, 2 runs (2 to 15 atoms): 13 to 77 s each on 8 vCPUs (AMD EPYC, Intel Xeon).", "r²SCAN+rVV10 single point of a molecule in the DFT code, with a search for lower electronic states, 2 runs (2 to 15 atoms): 18 to 73 s each on 8 vCPUs (AMD EPYC, Intel Xeon).", "search for the step's paths with the learned potential PET-MAD and D3(BJ) (158 atoms): 5,184 s on 32 vCPUs (AMD EPYC).", "r²SCAN+rVV10 search for saddles and their ends in the DFT code, with the learned potential PET-MAD choosing the steps (158 atoms): 30,279 s on 16 vCPUs (AMD EPYC).", "search for the lowest product with the learned potential PET-MAD and D3(BJ) (158 atoms): 575 s on 32 vCPUs (AMD EPYC).", "r²SCAN+rVV10 search near a path's top in the DFT code, with the learned potential PET-MAD choosing the steps (158 atoms): 872 s on 16 vCPUs (Intel Xeon).", "rev-vdW-DF2 single point, with a search for lower electronic states, 4 runs (143 to 158 atoms): 371 to 1,137 s each on 16 vCPUs (AMD EPYC, Intel Xeon).", "optB88-vdW single point, with a search for lower electronic states, 4 runs (143 to 158 atoms): 382 to 968 s each on 16 vCPUs (AMD EPYC, Intel Xeon).", "RPBE single point, with a search for lower electronic states, 4 runs (143 to 158 atoms): 432 to 911 s each on 16 vCPUs (Intel Xeon).", "anneals by molecular dynamics, and relaxations with a learned potential, and not DFT (143 atoms): 70 s on one shared H100.", "rev-vdW-DF2 single point of a molecule in the DFT code, with a search for lower electronic states, 2 runs (2 to 15 atoms): 10 to 45 s each on 8 vCPUs (AMD EPYC, Intel Xeon).", "optB88-vdW single point of a molecule in the DFT code, with a search for lower electronic states, 2 runs (2 to 15 atoms): 10 to 39 s each on 8 vCPUs (AMD EPYC, Intel Xeon).", "RPBE single point of a molecule in the DFT code, with a search for lower electronic states, 2 runs (2 to 15 atoms): 6 to 26 s each on 8 vCPUs (AMD EPYC, Intel Xeon).", "r²SCAN+rVV10 force constants by finite differences in the DFT code, 4 runs (143 to 158 atoms): 442 to 4,354 s each on 16 vCPUs (AMD EPYC, Intel Xeon).", "r²SCAN+rVV10 force constants by finite differences in the DFT code, 2 runs (2 to 15 atoms): 25 to 1,630 s each on 8 vCPUs (AMD EPYC, Intel Xeon)."]}